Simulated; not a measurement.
{"formula": "Li3MgNi3O8", "space_group": "P1", "property": "effective masses", "method": {"name": "r²SCAN+U without spin–orbit coupling or phonons, as the bare bands' conductivity masses, averaged over each edge's carriers at 300 K", "program": "The DFT code and BoltzTraP2 26.3.1", "known_error": "We have no test on magnets, whose masses depend strongly on the functional and the U."}, "notes": ["A carrier's mass is the harmonic mean over directions.", "The distance to the next band is the least at one k-point, among the states within 0.1 eV of the edge.", "A density-of-states mass is that of one band with both spins which would hold as many carriers.", "The moments are held in their order, which a real crystal may have lost at 300 K. Another order, even of nearly the same energy, can halve or double a heavy mass.", "These masses can depend strongly on the U, and with the same U two codes differed by a quarter in one of our tests. Real carriers in such a crystal may hop as small polarons, which are left out.", "Coordinates of k are in the reciprocal axes of the conventional cell.", "The remaining notes are on the crystal's structure and ground state.", "In our tests on oxides, the gap in r²SCAN with a U missed measured ones by 0.5 eV on average, and was about as often too wide as too narrow.", "r²SCAN+U can choose the wrong magnetic order, or give one to a crystal that really has none."], "caution": "Some of these results are doubtful; see the notes after them.", "values": {"electron_mass_mₑ": 2.0, "electron_masses_by_direction_mₑ": {"at 4° from a": 1.4, "at 3° from the normal to the ab plane": 2.0, "at 5° from the normal to the ac plane": 3.7}, "electron_density_of_states_mass_mₑ": 2.7, "effective_density_of_conduction_states_at_300_K_per_cm3": 1.1e+20, "conduction_bottom_at": "zone-boundary point k = (0.5, −0.5, 0)", "distance_to_the_next_conduction_band_of_its_spin_eV": 0.47, "distance_to_the_conduction_bottom_of_the_other_spin_eV": 0.31, "hole_mass_mₑ": 2.3, "hole_masses_by_direction_mₑ": {"at 17° from c": 1.2, "at 19° from [110]": 2.5, "along [1−10]": 20}, "hole_density_of_states_mass_mₑ": 3.0, "effective_density_of_valence_states_at_300_K_per_cm3": 1.3e+20, "valence_top_at": "near k = (0.23, −0.22, 0)", "distance_to_the_next_valence_band_of_its_spin_eV": 0.41, "distance_to_the_valence_top_of_the_other_spin_eV": 0.46}, "structure": {"cell": {"a": 4.849, "b": 5.031, "c": 5.726, "alpha": 91.28, "beta": 90.82, "gamma": 107.38}, "sites": [["Li", "1a", 0, 0, 0], ["Li", "1a", 0.0139, 0.005, 0.4631], ["Li", "1a", 0.5249, 0.0128, 0.6885], ["Mg", "1a", 0.0167, 0.5107, 0.7216], ["Ni", "1a", 0.014, 0.5024, 0.2241], ["Ni", "1a", 0.5164, 0.5081, 0.4672], ["Ni", "1a", 0.5163, 0.5037, 0.9725], ["O", "1a", 0.2504, 0.7102, 0.9947], ["O", "1a", 0.2559, 0.7157, 0.4632], ["O", "1a", 0.2595, 0.2858, 0.236], ["O", "1a", 0.3099, 0.2907, 0.7068], ["O", "1a", 0.7436, 0.7459, 0.6999], ["O", "1a", 0.7513, 0.7097, 0.227], ["O", "1a", 0.7735, 0.297, 0.4551], ["O", "1a", 0.7803, 0.2948, 0.978]], "relaxed_in": "r²SCAN+U (U = 2.4 eV on Ni)", "starting_structure": "a calculated one from the Materials Project"}, "ground_state": {"method": "r²SCAN+U", "program": "dft", "energy_above_hull_meV_per_atom": 73, "magnetic_order": "ferromagnetic", "kind_of_order_is_decided_in_this_method": false}, "notes_on_the_results": {"notes": ["HSE06 puts the conduction bottom near k = (0.28, 0.29, −0.45), so the electrons' masses may differ from these.", "The gap of these bands, 0.73 eV, is well under HSE06's, 2.09, but HSE06 can overstate the gaps of such compounds, so either may be the nearer.", "The remaining notes are on the crystal's structure and ground state.", "The magnetic order is undecided, since the lowest states are too close to rank with confidence.", "The gap depends on the order: in r²SCAN+U and on the same k-points, another state, with opposed spins and no net moment, has a gap that is 0.06 eV wider."]}, "run_times": {"this_property": ["r²SCAN+U single point with band energies, 6 runs (15 atoms, 320 k-points, spin-polarised): from 42 s (bands at 1 k-point) to 2.4 min (bands at 320 k-points) on 16 vCPUs (Intel Xeon), summing to 8.8 min.", "BoltzTraP2, band interpolation and Boltzmann transport (15 atoms, 5 bands, 717 irreducible k-points): 13 s on 4 vCPUs (AMD EPYC).", "Together these used 2.4 vCPU-hours."]}}